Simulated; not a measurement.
{"material": "amorphous Al₂O₃ on Ga₂AsP", "family": "amorphous insulators on silicon, germanium and other cubic channels", "design": {"channel": "Ga2AsP", "host": "Al", "guest": "Al", "share": 0.3, "nitrogen": 0}, "what": "one periodic stack of amorphous Al₂O₃ and Ga₂AsP(001), with two interfaces", "formula": "Al60Ga48As20O102P20", "method": "A stack is periodic, with two abrupt interfaces on Ga₂AsP(001), and has no native oxide, interlayer, hydrogen or fixed charge. Both of the channel's faces end in Ga. The insulator has just enough extra anions to take the electrons of the faces' cut bonds. The channel is an unstrained, ordered cell of eight atoms, and not a random alloy. The insulator was melted and quenched between the faces by the learned potential PET-MAD, with every mass set to 25 u, under restraints that keep the channel whole, its back bonds free of anions, the anions apart and the film unpolarised. Then r²SCAN relaxed it for up to about eight steps at one k-point, with the channel's inner planes held, and lined up the two sides by the potentials at their atoms. The insulator's edges are medians over 6 cells of the glass alone, which PET-MAD quenched and r²SCAN relaxed. They are from PBE0 with 1/ε∞ of exact exchange, in one snapshot of PET-MAD's zero-point and 300 K vibrations. The channel's edges are HSE06's at r²SCAN's lattice, with the valence edge raised as spin–orbit coupling raises r²SCAN's. The code is our DFT code, but for the channel's lattice and spin–orbit shift and the glass's ε∞, which are VASP's.", "check_against_measurements": {"summary": "This method failed its check, against internal photoemission from one group on 12 channels and photoemission from seven groups on silicon. Between channels, a change in the insulator's conduction edge over the channel's valence edge was 0.68 eV off (root mean square), where 0.5 was allowed and predicting no change gives 0.70. A change of insulator was 0.69 eV off for electrons, against 0.64, and 0.87 for holes, against 0.92. Without silica, both were about twice as far off as predicting no change. Against internal photoemission, the conduction edges of insulators other than silica lay 0.5 eV too low on silicon, on average, and 0.5 eV too high on germanium. Barriers for holes were 0.7 eV too high on average, and Al₂O₃'s and HfO₂'s on silicon 0.9 to 2.3 eV too high. Nine of the alloy channels weren't compared, SiGe among them. The channel's gap, which the barrier for electrons subtracts, is unchecked, as are the density, the permittivity and the bonds.", "properties": {}}, "caveats": ["The potential feels no long-range field, and it sets where the ions near the interface end up, and so the interface's dipole. Melting eight pairs again in r²SCAN moved their mean barriers by up to 0.7 eV, and the standard errors leave that out.", "A stack has a gap if r²SCAN gives it over 0.3 eV at its one k-point. The others are averaged in, and the mean is unsound if they are the majority.", "By our own rule, a cell is partly crystallised if its cations' strongest Bragg peak is over half a perfect crystal's. Glassy ones have 0.15 to 0.4 of it, and some lie between.", "The hybrid's gaps of these glasses can miss those of real films by about 2 eV either way. Silica's is 9.9 eV against a measured 8.9 (Afanas'ev and Stesmans, 2000)."], "this_stack": {"electron_barrier_ev": 2.916, "hole_barrier_ev": 2.519, "r2scan_gap_at_one_k_point_ev": 1.959}, "mean_of_all_stacks": {"electron_barrier_ev": 2.061, "hole_barrier_ev": 3.374, "percent_with_a_gap": 100.0}, "partly_crystallised": false, "strongest_bragg_peak_of_the_cations": 0.184, "mean_atom_of_the_channel_faces": {"bonds_to_insulator_anions": 1.938, "bonds_to_insulator_cations": 0.25, "bonds_along_the_face": 0.0, "share_with_under_four_bonds": 0.125}, "largest_force_left_ev_angstrom": 0.051, "quench_ps": 13.8, "structure_from_learned_potential": {"lattice_angstrom": [[11.115, 0.0, 0.0], [0.0, 11.115, 0.0], [0.0, 0.0, 31.124]], "sites_fractional": [["Ga", 0.0411, 0.0216, 0.4366], ["Ga", 0.2563, 0.2361, 0.4342], ["Ga", 0.0038, 0.4879, 0.4486], ["Ga", 0.2647, 0.7974, 0.45], ["Ga", 0.5054, 0.9929, 0.4641], ["Ga", 0.8004, 0.2676, 0.4532], ["Ga", 0.5469, 0.5277, 0.4516], ["Ga", 0.7363, 0.7441, 0.4278], ["P", 0.1348, 0.3831, 0.401], ["As", 0.4031, 0.1165, 0.4008], ["P", 0.1422, 0.8808, 0.3966], ["As", 0.3827, 0.6343, 0.4116], ["P", 0.6477, 0.3809, 0.4083], ["As", 0.8887, 0.1364, 0.3991], ["P", 0.6222, 0.8971, 0.4025], ["As", 0.8887, 0.6214, 0.3998], ["Ga", 0.013, 0.2597, 0.3553], ["Ga", 0.26, 0.0106, 0.3548], ["Ga", 0.0123, 0.7551, 0.356], ["Ga", 0.2549, 0.5108, 0.359], ["Ga", 0.5157, 0.2572, 0.3586], ["Ga", 0.752, 0.0108, 0.357], ["Ga", 0.5042, 0.7548, 0.3591], ["Ga", 0.75, 0.5015, 0.3564], ["P", 0.125, 0.125, 0.3125], ["As", 0.375, 0.375, 0.3125], ["P", 0.125, 0.625, 0.3125], ["As", 0.375, 0.875, 0.3125], ["P", 0.625, 0.125, 0.3125], ["As", 0.875, 0.375, 0.3125], ["P", 0.625, 0.625, 0.3125], ["As", 0.875, 0.875, 0.3125], ["Ga", 0.0044, 0.0, 0.2678], ["Ga", 0.2456, 0.25, 0.2678], ["Ga", 0.0044, 0.5, 0.2678], ["Ga", 0.2456, 0.75, 0.2678], ["Ga", 0.5044, 0.0, 0.2678], ["Ga", 0.7456, 0.25, 0.2678], ["Ga", 0.5044, 0.5, 0.2678], ["Ga", 0.7456, 0.75, 0.2678], ["P", 0.125, 0.375, 0.2232], ["As", 0.375, 0.125, 0.2232], ["P", 0.125, 0.875, 0.2232], ["As", 0.375, 0.625, 0.2232], ["P", 0.625, 0.375, 0.2232], ["As", 0.875, 0.125, 0.2232], ["P", 0.625, 0.875, 0.2232], ["As", 0.875, 0.625, 0.2232], ["Ga", 0.0044, 0.25, 0.1786], ["Ga", 0.2456, 0.0, 0.1786], ["Ga", 0.0044, 0.75, 0.1786], ["Ga", 0.2456, 0.5, 0.1786], ["Ga", 0.5044, 0.25, 0.1786], ["Ga", 0.7456, 0.0, 0.1786], ["Ga", 0.5044, 0.75, 0.1786], ["Ga", 0.7456, 0.5, 0.1786], ["P", 0.125, 0.125, 0.1339], ["As", 0.375, 0.375, 0.1339], ["P", 0.125, 0.625, 0.1339], ["As", 0.375, 0.875, 0.1339], ["P", 0.625, 0.125, 0.1339], ["As", 0.875, 0.375, 0.1339], ["P", 0.625, 0.625, 0.1339], ["As", 0.875, 0.875, 0.1339], ["Ga", 0.0084, 0.9978, 0.0882], ["Ga", 0.2463, 0.2499, 0.09], ["Ga", 0.0008, 0.5063, 0.0909], ["Ga", 0.2494, 0.7466, 0.0881], ["Ga", 0.5115, 0.0004, 0.0894], ["Ga", 0.7377, 0.2475, 0.0862], ["Ga", 0.5041, 0.4998, 0.0858], ["Ga", 0.7486, 0.7444, 0.09], ["P", 0.1296, 0.3902, 0.0475], ["As", 0.3843, 0.1328, 0.0467], ["P", 0.1319, 0.8734, 0.0437], ["As", 0.3806, 0.632, 0.0391], ["P", 0.616, 0.3694, 0.0376], ["As", 0.8741, 0.1162, 0.0404], ["P", 0.6396, 0.8737, 0.0454], ["As", 0.8775, 0.6257, 0.0431], ["Ga", 0.9794, 0.2874, 0.0141], ["Ga", 0.2762, 0.9907, 0.0054], ["Ga", 0.0126, 0.7475, 0.9982], ["Ga", 0.2317, 0.5224, 0.9951], ["Ga", 0.4474, 0.2806, 0.9918], ["Ga", 0.7845, 0.954, 0.995], ["Ga", 0.5018, 0.7862, 0.9983], ["Ga", 0.7601, 0.4857, 0.9991], ["O", 0.5252, 0.2978, 0.6443], ["O", 0.1089, 0.8777, 0.8301], ["O", 0.1865, 0.9415, 0.6269], ["O", 0.5814, 0.0495, 0.6705], ["O", 0.9202, 0.369, 0.4802], ["O", 0.7259, 0.6818, 0.6537], ["Al", 0.1888, 0.0137, 0.919], ["O", 0.1462, 0.1351, 0.4613], ["O", 0.7964, 0.4469, 0.7305], ["O", 0.7769, 0.1573, 0.4976], ["O", 0.2502, 0.5189, 0.7569], ["Al", 0.4806, 0.2644, 0.8848], ["Al", 0.6687, 0.5358, 0.7459], ["O", 0.2518, 0.3037, 0.8007], ["O", 0.3049, 0.3784, 0.974], ["Al", 0.2686, 0.1804, 0.8308], ["Al", 0.5091, 0.1937, 0.6022], ["Al", 0.6702, 0.0621, 0.5315], ["Al", 0.7731, 0.2579, 0.8615], ["Al", 0.8377, 0.8577, 0.5769], ["Al", 0.954, 0.4435, 0.7235], ["O", 0.7648, 0.8519, 0.7995], ["Al", 0.6133, 0.4264, 0.6457], ["Al", 0.9479, 0.8994, 0.9113], ["O", 0.0572, 0.5984, 0.4845], ["Al", 0.6537, 0.6617, 0.6036], ["O", 0.4005, 0.0754, 0.6087], ["Al", 0.6971, 0.8945, 0.9025], ["O", 0.6426, 0.2484, 0.7164], ["Al", 0.0365, 0.1833, 0.887], ["Al", 0.6294, 0.0867, 0.7285], ["O", 0.2214, 0.1506, 0.8859], ["Al", 0.0687, 0.0191, 0.806], ["O", 0.4717, 0.1367, 0.7426], ["O", 0.0353, 0.0321, 0.9078], ["O", 0.6782, 0.5627, 0.9598], ["O", 0.8439, 0.3613, 0.824], ["Al", 0.5639, 0.6784, 0.6841], ["O", 0.428, 0.9451, 0.7987], ["O", 0.8138, 0.1426, 0.826], ["Al", 0.9078, 0.0675, 0.5132], ["O", 0.9701, 0.7696, 0.56], ["O", 0.8887, 0.6641, 0.8292], ["O", 0.8318, 0.9403, 0.8766], ["O", 0.1143, 0.6345, 0.9668], ["O", 0.8949, 0.4954, 0.8928], ["O", 0.2297, 0.4207, 0.6308], ["Al", 0.0336, 0.7296, 0.8379], ["Al", 0.4097, 0.6922, 0.5825], ["O", 0.6069, 0.9147, 0.5074], ["O", 0.3159, 0.2563, 0.4908], ["O", 0.6417, 0.1111, 0.5865], ["O", 0.8118, 0.9848, 0.5453], ["Al", 0.3703, 0.5309, 0.8839], ["Al", 0.27, 0.3086, 0.6671], ["O", 0.0965, 0.3108, 0.9217], ["O", 0.6137, 0.5041, 0.5954], ["O", 0.5117, 0.7051, 0.6275], ["O", 0.294, 0.7679, 0.781], ["Al", 0.3657, 0.8002, 0.9241], ["O", 0.0, 0.7791, 0.6462], ["O", 0.1819, 0.804, 0.5033], ["O", 0.7105, 0.7372, 0.8889], ["O", 0.347, 0.8234, 0.5675], ["O", 0.8953, 0.7758, 0.7206], ["O", 0.31, 0.6416, 0.9203], ["O", 0.9939, 0.5855, 0.7046], ["O", 0.3811, 0.8859, 0.9763], ["O", 0.0808, 0.673, 0.7849], ["Al", 0.9892, 0.3317, 0.5335], ["O", 0.1603, 0.1945, 0.6303], ["Al", 0.0923, 0.9028, 0.6676], ["Al", 0.2134, 0.4659, 0.579], ["O", 0.8904, 0.2441, 0.9004], ["Al", 0.718, 0.0481, 0.6377], ["Al", 0.0801, 0.6983, 0.5247], ["O", 0.9113, 0.3777, 0.5757], ["O", 0.7574, 0.3749, 0.6491], ["O", 0.5192, 0.7506, 0.939], ["O", 0.2314, 0.0601, 0.5464], ["O", 0.384, 0.9068, 0.6958], ["O", 0.15, 0.3536, 0.54], ["Al", 0.5001, 0.4777, 0.5549], ["Al", 0.3164, 0.7937, 0.7241], ["O", 0.6305, 0.288, 0.8777], ["O", 0.5687, 0.7313, 0.8215], ["O", 0.3716, 0.8505, 0.8684], ["O", 0.219, 0.0965, 0.9648], ["Al", 0.8942, 0.056, 0.7204], ["O", 0.5155, 0.4282, 0.4986], ["O", 0.2277, 0.0454, 0.8041], ["O", 0.7923, 0.9164, 0.625], ["Al", 0.7346, 0.72, 0.8307], ["O", 0.9155, 0.8654, 0.9679], ["Al", 0.7457, 0.9991, 0.8248], ["Al", 0.2331, 0.625, 0.8026], ["Al", 0.9239, 0.2488, 0.7944], ["O", 0.1552, 0.8064, 0.7096], ["O", 0.0402, 0.1711, 0.8288], ["O", 0.4755, 0.3063, 0.5623], ["Al", 0.7616, 0.8288, 0.7438], ["O", 0.8805, 0.2095, 0.7403], ["Al", 0.061, 0.2032, 0.6748], ["Al", 0.4639, 0.2711, 0.5078], ["O", 0.684, 0.9635, 0.9511], ["O", 0.8162, 0.1413, 0.6678], ["O", 0.7264, 0.7469, 0.562], ["O", 0.5233, 0.508, 0.7696], ["O", 0.6124, 0.9572, 0.8606], ["Al", 0.183, 0.3682, 0.7587], ["O", 0.9633, 0.9565, 0.4806], ["O", 0.8929, 0.3863, 0.9773], ["O", 0.3582, 0.1754, 0.6765], ["Al", 0.5308, 0.5764, 0.8223], ["Al", 0.041, 0.7151, 0.7343], ["Al", 0.0198, 0.6766, 0.6042], ["Al", 0.4867, 0.0902, 0.7954], ["Al", 0.882, 0.6817, 0.6719], ["Al", 0.4812, 0.2554, 0.7028], ["O", 0.5406, 0.1326, 0.4992], ["Al", 0.9461, 0.3803, 0.9232], ["O", 0.6471, 0.6678, 0.4707], ["O", 0.4311, 0.2155, 0.9372], ["O", 0.5243, 0.6549, 0.5432], ["O", 0.3571, 0.5386, 0.5701], ["O", 0.0239, 0.3805, 0.7687], ["O", 0.5325, 0.5485, 0.8816], ["O", 0.3816, 0.3817, 0.7057], ["O", 0.3613, 0.9175, 0.4783], ["Al", 0.6169, 0.6365, 0.918], ["Al", 0.2812, 0.9112, 0.53], ["O", 0.962, 0.3422, 0.6745], ["Al", 0.8948, 0.4174, 0.6274], ["O", 0.5842, 0.5179, 0.6907], ["O", 0.7036, 0.5594, 0.8133], ["Al", 0.3989, 0.5189, 0.7328], ["O", 0.6386, 0.0573, 0.7857], ["O", 0.7519, 0.9744, 0.7212], ["Al", 0.2375, 0.0733, 0.6058], ["Al", 0.1774, 0.1901, 0.517], ["O", 0.661, 0.7038, 0.7327], ["Al", 0.2641, 0.2763, 0.9283], ["O", 0.3503, 0.3723, 0.8885], ["O", 0.1621, 0.2854, 0.7093], ["O", 0.2091, 0.856, 0.924], ["O", 0.027, 0.0454, 0.6862], ["Al", 0.8472, 0.5123, 0.8403], ["Al", 0.2783, 0.8935, 0.8173], ["Al", 0.7884, 0.2825, 0.6967], ["O", 0.9633, 0.9985, 0.7675], ["O", 0.1589, 0.6396, 0.8569], ["O", 0.0091, 0.7626, 0.8963], ["O", 0.368, 0.5729, 0.8295], ["Al", 0.1516, 0.6977, 0.9121], ["O", 0.128, 0.6071, 0.5714], ["O", 0.4107, 0.6674, 0.7093], ["Al", 0.421, 0.0313, 0.6672], ["Al", 0.6215, 0.7576, 0.5189], ["Al", 0.5041, 0.8637, 0.8372], ["O", 0.9177, 0.5751, 0.6264], ["O", 0.4301, 0.1725, 0.8401], ["O", 0.0144, 0.1744, 0.5289]]}, "structure_after_r2scan": {"lattice_angstrom": [[11.115, 0.0, 0.0], [0.0, 11.115, 0.0], [0.0, 0.0, 31.124]], "sites_fractional": [["Ga", 0.0269, 0.0123, 0.4373], ["Ga", 0.2428, 0.2285, 0.4359], ["Ga", 0.9914, 0.4772, 0.4504], ["Ga", 0.2503, 0.7885, 0.4516], ["Ga", 0.4895, 0.983, 0.4651], ["Ga", 0.7867, 0.258, 0.4545], ["Ga", 0.5348, 0.5182, 0.453], ["Ga", 0.7302, 0.7369, 0.4316], ["P", 0.1272, 0.3782, 0.4022], ["As", 0.3941, 0.1131, 0.4023], ["P", 0.1344, 0.8755, 0.3971], ["As", 0.3752, 0.6304, 0.4124], ["P", 0.6403, 0.3764, 0.4087], ["As", 0.8801, 0.1328, 0.3993], ["P", 0.6179, 0.8894, 0.404], ["As", 0.8821, 0.6165, 0.4015], ["Ga", 0.0085, 0.2552, 0.3559], ["Ga", 0.2543, 0.0057, 0.3556], ["Ga", 0.0065, 0.7495, 0.3565], ["Ga", 0.2502, 0.5066, 0.3598], ["Ga", 0.511, 0.2527, 0.3594], ["Ga", 0.7464, 0.0051, 0.3575], ["Ga", 0.5011, 0.7508, 0.3599], ["Ga", 0.7454, 0.4981, 0.357], ["P", 0.125, 0.125, 0.3125], ["As", 0.375, 0.375, 0.3125], ["P", 0.125, 0.625, 0.3125], ["As", 0.375, 0.875, 0.3125], ["P", 0.625, 0.125, 0.3125], ["As", 0.875, 0.375, 0.3125], ["P", 0.625, 0.625, 0.3125], ["As", 0.875, 0.875, 0.3125], ["Ga", 0.0044, 0.0, 0.2678], ["Ga", 0.2456, 0.25, 0.2678], ["Ga", 0.0044, 0.5, 0.2678], ["Ga", 0.2456, 0.75, 0.2678], ["Ga", 0.5044, 0.0, 0.2678], ["Ga", 0.7456, 0.25, 0.2678], ["Ga", 0.5044, 0.5, 0.2678], ["Ga", 0.7456, 0.75, 0.2678], ["P", 0.125, 0.375, 0.2232], ["As", 0.375, 0.125, 0.2232], ["P", 0.125, 0.875, 0.2232], ["As", 0.375, 0.625, 0.2232], ["P", 0.625, 0.375, 0.2232], ["As", 0.875, 0.125, 0.2232], ["P", 0.625, 0.875, 0.2232], ["As", 0.875, 0.625, 0.2232], ["Ga", 0.0044, 0.25, 0.1786], ["Ga", 0.2456, 0.0, 0.1786], ["Ga", 0.0044, 0.75, 0.1786], ["Ga", 0.2456, 0.5, 0.1786], ["Ga", 0.5044, 0.25, 0.1786], ["Ga", 0.7456, 0.0, 0.1786], ["Ga", 0.5044, 0.75, 0.1786], ["Ga", 0.7456, 0.5, 0.1786], ["P", 0.125, 0.125, 0.1339], ["As", 0.375, 0.375, 0.1339], ["P", 0.125, 0.625, 0.1339], ["As", 0.375, 0.875, 0.1339], ["P", 0.625, 0.125, 0.1339], ["As", 0.875, 0.375, 0.1339], ["P", 0.625, 0.625, 0.1339], ["As", 0.875, 0.875, 0.1339], ["Ga", 0.0049, 0.9998, 0.0881], ["Ga", 0.243, 0.252, 0.0897], ["Ga", 0.9993, 0.5058, 0.0906], ["Ga", 0.2477, 0.7459, 0.0879], ["Ga", 0.5092, 0.0018, 0.0897], ["Ga", 0.7371, 0.2458, 0.0856], ["Ga", 0.5023, 0.4996, 0.0855], ["Ga", 0.7464, 0.7443, 0.0904], ["P", 0.1255, 0.3896, 0.0469], ["As", 0.3779, 0.1295, 0.0468], ["P", 0.1241, 0.8703, 0.0448], ["As", 0.3754, 0.6291, 0.0387], ["P", 0.6079, 0.3631, 0.0386], ["As", 0.8698, 0.1134, 0.0393], ["P", 0.6307, 0.8708, 0.0469], ["As", 0.8685, 0.6205, 0.0439], ["Ga", 0.9782, 0.2837, 0.0122], ["Ga", 0.2655, 0.9879, 0.0062], ["Ga", 0.0013, 0.7437, 0.0003], ["Ga", 0.226, 0.5221, 0.9929], ["Ga", 0.4341, 0.2751, 0.9912], ["Ga", 0.7717, 0.9474, 0.9963], ["Ga", 0.4938, 0.7857, 0.998], ["Ga", 0.748, 0.4812, 0.0003], ["O", 0.4982, 0.2808, 0.6457], ["O", 0.0824, 0.8625, 0.8321], ["O", 0.1547, 0.9267, 0.6271], ["O", 0.5539, 0.0322, 0.6723], ["O", 0.905, 0.3589, 0.4816], ["O", 0.7008, 0.6645, 0.6558], ["Al", 0.1661, 0.0021, 0.9212], ["O", 0.1316, 0.1262, 0.4617], ["O", 0.7681, 0.4303, 0.7323], ["O", 0.7577, 0.1455, 0.498], ["O", 0.2241, 0.5027, 0.7587], ["Al", 0.4552, 0.2499, 0.8853], ["Al", 0.6394, 0.5183, 0.7452], ["O", 0.2217, 0.2899, 0.803], ["O", 0.2914, 0.3693, 0.9751], ["Al", 0.2419, 0.1655, 0.8319], ["Al", 0.4822, 0.1789, 0.6029], ["Al", 0.6505, 0.0503, 0.533], ["Al", 0.748, 0.2416, 0.8637], ["Al", 0.8146, 0.8448, 0.5782], ["Al", 0.9257, 0.4253, 0.7252], ["O", 0.7378, 0.8347, 0.8014], ["Al", 0.5855, 0.41, 0.6463], ["Al", 0.9256, 0.886, 0.9127], ["O", 0.0428, 0.5863, 0.487], ["Al", 0.6314, 0.6475, 0.6054], ["O", 0.3734, 0.061, 0.6103], ["Al", 0.6731, 0.8776, 0.9044], ["O", 0.6149, 0.232, 0.7182], ["Al", 0.0122, 0.1682, 0.8889], ["Al", 0.6028, 0.0696, 0.7301], ["O", 0.1962, 0.1369, 0.8874], ["Al", 0.0417, 0.0034, 0.8074], ["O", 0.4449, 0.1195, 0.7442], ["O", 0.0123, 0.0191, 0.9112], ["O", 0.6529, 0.5592, 0.9646], ["O", 0.8184, 0.3449, 0.8265], ["Al", 0.5362, 0.6624, 0.685], ["O", 0.4018, 0.9294, 0.8013], ["O", 0.787, 0.1257, 0.8286], ["Al", 0.8873, 0.0537, 0.5129], ["O", 0.947, 0.7556, 0.5612], ["O", 0.8634, 0.6475, 0.8317], ["O", 0.8075, 0.9254, 0.879], ["O", 0.0971, 0.6281, 0.9696], ["O", 0.8663, 0.4807, 0.8953], ["O", 0.2094, 0.4052, 0.632], ["Al", 0.0082, 0.7131, 0.8398], ["Al", 0.3877, 0.6789, 0.5828], ["O", 0.5883, 0.9026, 0.5088], ["O", 0.2973, 0.2469, 0.4928], ["O", 0.6162, 0.0965, 0.5881], ["O", 0.7927, 0.973, 0.5464], ["Al", 0.345, 0.515, 0.8857], ["Al", 0.2432, 0.2916, 0.6684], ["O", 0.0727, 0.2943, 0.9261], ["O", 0.5894, 0.4905, 0.5965], ["O", 0.4878, 0.6903, 0.6284], ["O", 0.267, 0.7527, 0.7821], ["Al", 0.3435, 0.7884, 0.9264], ["O", 0.9711, 0.7618, 0.6475], ["O", 0.1634, 0.7941, 0.5044], ["O", 0.6882, 0.7209, 0.8908], ["O", 0.3266, 0.8118, 0.569], ["O", 0.8678, 0.7559, 0.7229], ["O", 0.2872, 0.6249, 0.9242], ["O", 0.9673, 0.5669, 0.7065], ["O", 0.3666, 0.8801, 0.9774], ["O", 0.0552, 0.6558, 0.7871], ["Al", 0.9683, 0.3168, 0.5351], ["O", 0.1335, 0.1792, 0.6321], ["Al", 0.0639, 0.8857, 0.6686], ["Al", 0.192, 0.4528, 0.5805], ["O", 0.8666, 0.2295, 0.9028], ["Al", 0.6894, 0.0321, 0.6391], ["Al", 0.0622, 0.6881, 0.5268], ["O", 0.8848, 0.354, 0.5773], ["O", 0.7295, 0.359, 0.6507], ["O", 0.4974, 0.7398, 0.9396], ["O", 0.2096, 0.048, 0.5475], ["O", 0.3535, 0.8909, 0.6967], ["O", 0.1282, 0.3402, 0.5421], ["Al", 0.4781, 0.4654, 0.5553], ["Al", 0.2877, 0.7765, 0.7247], ["O", 0.6058, 0.2722, 0.8804], ["O", 0.5421, 0.7152, 0.8243], ["O", 0.3441, 0.8341, 0.8704], ["O", 0.2012, 0.0914, 0.9658], ["Al", 0.8659, 0.0397, 0.7219], ["O", 0.499, 0.4163, 0.4992], ["O", 0.2007, 0.0302, 0.8057], ["O", 0.7636, 0.9013, 0.626], ["Al", 0.7087, 0.7029, 0.8326], ["O", 0.9012, 0.8581, 0.9705], ["Al", 0.7191, 0.9828, 0.8264], ["Al", 0.2082, 0.6092, 0.8041], ["Al", 0.8962, 0.2323, 0.796], ["O", 0.1266, 0.7883, 0.7107], ["O", 0.0127, 0.1544, 0.8309], ["O", 0.4538, 0.2942, 0.5634], ["Al", 0.7343, 0.8107, 0.7455], ["O", 0.8511, 0.1928, 0.7423], ["Al", 0.0339, 0.1865, 0.6763], ["Al", 0.4465, 0.26, 0.5088], ["O", 0.6632, 0.9418, 0.9542], ["O", 0.7867, 0.1236, 0.6699], ["O", 0.7036, 0.7327, 0.5639], ["O", 0.497, 0.4923, 0.7711], ["O", 0.5867, 0.9402, 0.863], ["Al", 0.155, 0.3527, 0.7602], ["O", 0.941, 0.9442, 0.4792], ["O", 0.879, 0.381, 0.9795], ["O", 0.3303, 0.1583, 0.6786], ["Al", 0.506, 0.5599, 0.824], ["Al", 0.014, 0.6963, 0.7363], ["Al", 0.9927, 0.6599, 0.6053], ["Al", 0.4604, 0.0739, 0.7968], ["Al", 0.8561, 0.6626, 0.6736], ["Al", 0.4542, 0.2379, 0.7042], ["O", 0.5223, 0.1209, 0.5012], ["Al", 0.9227, 0.3664, 0.9246], ["O", 0.6341, 0.658, 0.4719], ["O", 0.4105, 0.2008, 0.9384], ["O", 0.501, 0.6422, 0.5428], ["O", 0.3348, 0.5254, 0.5709], ["O", 0.9959, 0.3636, 0.7705], ["O", 0.5066, 0.5326, 0.8846], ["O", 0.3549, 0.3641, 0.7078], ["O", 0.3452, 0.9076, 0.4801], ["Al", 0.5936, 0.6218, 0.9198], ["Al", 0.2628, 0.9007, 0.5313], ["O", 0.9328, 0.3239, 0.6763], ["Al", 0.8673, 0.3985, 0.6285], ["O", 0.5558, 0.5016, 0.6914], ["O", 0.6764, 0.5427, 0.8174], ["Al", 0.3721, 0.502, 0.7341], ["O", 0.6119, 0.0411, 0.7876], ["O", 0.7245, 0.9566, 0.7233], ["Al", 0.2098, 0.0582, 0.6069], ["Al", 0.1581, 0.1785, 0.5178], ["O", 0.6323, 0.6866, 0.7343], ["Al", 0.2426, 0.2586, 0.931], ["O", 0.3245, 0.3565, 0.8903], ["O", 0.1342, 0.27, 0.7107], ["O", 0.187, 0.8442, 0.928], ["O", 0.9991, 0.0288, 0.6877], ["Al", 0.8196, 0.496, 0.8424], ["Al", 0.2513, 0.8781, 0.8182], ["Al", 0.7603, 0.2655, 0.6981], ["O", 0.9362, 0.9832, 0.7691], ["O", 0.1361, 0.6259, 0.8595], ["O", 0.9861, 0.7484, 0.8987], ["O", 0.343, 0.5578, 0.8315], ["Al", 0.129, 0.6863, 0.9139], ["O", 0.1057, 0.5941, 0.5737], ["O", 0.3832, 0.6505, 0.7105], ["Al", 0.3937, 0.0151, 0.6685], ["Al", 0.6013, 0.7453, 0.5202], ["Al", 0.4775, 0.8477, 0.8396], ["O", 0.8923, 0.5563, 0.6276], ["O", 0.4036, 0.1579, 0.8411], ["O", 0.9949, 0.1602, 0.5285]]}, "definitions": "The barrier for holes is the channel's valence edge less the insulator's, and that for electrons is the insulator's conduction edge less the channel's. By our own rule, the glass's valence edge passes over one filled level for every 20 anions, which in oxides usually puts it 0.2 to 0.7 eV under the highest, and with nitrogen can put it further. Its conduction edge passes over up to as many empty levels that are spread over fewer than ten atoms.", "run_times": ["r²SCAN and HSE06 on the channel's crystal in our DFT code (8 atoms): 49 s on 16 vCPUs (AMD EPYC).", "melt, quench and vibrations of the glass with PET-MAD, 6 runs (125 atoms): 1,840 to 2,189 s each on 4 vCPUs (Intel Xeon).", "r²SCAN relaxation of the glass in our DFT code, 6 runs (125 atoms): 111 to 282 s each on 16 vCPUs (AMD EPYC, Intel Xeon).", "levels of the glass in our DFT code, once with HSE06 and twice with dielectric-dependent PBE0, 6 runs (125 atoms): 141 to 354 s each on 16 vCPUs (AMD EPYC, Intel Xeon).", "melt and quench of the insulator on the channel with PET-MAD, 10 runs (250 atoms): 616 to 1,339 s each on 16 vCPUs (AMD EPYC, Intel Xeon).", "r²SCAN relaxation of the stack in our DFT code, 10 runs (250 atoms): 90 to 268 s each on 16 vCPUs (AMD EPYC)."]}